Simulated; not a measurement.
{"formula": "K2SO4", "space_group": "Pnma", "property": "the electronic and static permittivities, Born charges and optical vibrations at Γ", "method": {"name": "the dielectric response, starting from the crystal as relaxed in HSE06", "program": "our DFT code", "run_in": "HSE06", "as_run": ["Our DFT code calculated the response to a field and the vibrations at Γ by perturbation theory in HSE06, for the relaxed crystal. The force constants come from a coarser k-mesh than usual, and are corrected by the change that r²SCAN shows between the two."], "by_quantity": ["birefringence: HSE06, of the electrons alone, at long wavelengths; in size", "refractive index: HSE06, of the electrons alone, at long wavelengths"], "in_general": "Perturbation theory gives the electronic permittivity and, except in most magnets, the Born charges. Where it can't take the ground state's functional, another stands in. Harmonic vibrations give the ions' part. Against measurements, r²SCAN's electronic permittivity was typically 5% off (HSE06's 2%), at worst 31% high or 66% low, and the top frequency 3%. Across 120 crystals, r²SCAN's static permittivity was typically 4% off below 20, and 21% above. Our DFT code gives the electrons' response and force constants. A repeat uses VASP. Our own scripts take slopes where runs give only forces or Berry phases, impose symmetry and sum rules, find the modes, and apply Gonze and Lee's formulas."}, "notes": ["Our DFT code calculated the response to a field and the vibrations at Γ by perturbation theory in HSE06, for the relaxed crystal. The force constants come from a coarser k-mesh than usual, and are corrected by the change that r²SCAN shows between the two."], "caution": "Some of these results are doubtful; see the notes after them.", "structure": {"cell": {"a": 7.524, "b": 5.824, "c": 10.169}, "sites": [["K", "4c", 0.0059, 0.25, 0.203], ["K", "4c", 0.3262, 0.25, 0.9148], ["S", "4c", 0.2698, 0.25, 0.5811], ["O", "4c", 0.1985, 0.25, 0.445], ["O", "4c", 0.4651, 0.25, 0.5789], ["O", "8d", 0.2045, 0.0426, 0.6499]], "relaxed_in": "HSE06", "starting_structure": "a measured one from the Crystallography Open Database"}, "values": {"electronic_permittivity": 2.18, "static_permittivity": 7.2, "refractive_index": 1.478, "birefringence": 0.005, "lowest_optical_vibration_at_Γ_in_cm⁻¹": 19, "highest_vibration_at_Γ_without_the_longitudinal_shift_in_cm⁻¹": 1193, "highest_vibration_at_Γ_with_the_longitudinal_shift_in_cm⁻¹": 1218}, "notes_on_the_results": {"notes": ["Electronic permittivity ε∞, with the ions held: 2.19 along a, 2.18 along b and 2.18 along c, with a mean of 2.18. Well below the gap and above the vibrations, the mean gives a refractive index of 1.478, and the birefringence is 0.005.", "Born charges in e, as means over directions: K1 +1.23, K2 +1.20, S +3.25, O1 −1.43 (principal values −2.16, −1.07 and −1.06), O2 −1.39 (principal values −2.19, −1.00 and −0.98), O3 −1.43 (principal values −2.20, −1.06 and −1.03).", "Static permittivity, with the ions free and the cell held: 6.00 along a, 8.38 along b and 7.34 along c, with a mean of 7.24. Of the 5.06 that the ions add to the mean, 0.83 comes from the vibration at 119 cm⁻¹ (kinetic energy 68% K and 24% O), 0.68 from that at 64 cm⁻¹ (86% O and 12% K) and 0.62 from that at 144 cm⁻¹ (52% K, 33% O and 15% S). The polar vibrations' mean frequency, weighted by what each adds and taken over inverse squares, is 108 cm⁻¹.", "Optical vibrations at Γ, without the longitudinal shift, run from 19 to 1193 cm⁻¹, and number 81. The lowest one's kinetic energy is 68% O and 23% K, and the highest one's 54% O and 46% S. With the field that a long polar wave brings, the highest frequency in any direction is 1218 cm⁻¹.", "The lowest frequency is too near zero to tell whether the crystal would distort, since for such a vibration a real one under 20 cm⁻¹ can't be told from an imaginary one."], "on_the_method": {"caveats": ["The lowest frequency is too near zero to tell whether the crystal would distort, since for such a vibration a real one under 20 cm⁻¹ can't be told from an imaginary one."]}}, "run_times": {"this_calculation": ["Our DFT code, HSE06 DFPT Γ-point phonons with their ground state (28 atoms, 12 k-points): 16 min on 32 vCPUs (AMD EPYC).", "Our DFT code, r²SCAN DFPT Γ-point phonons with their ground state, 2 runs (28 atoms): 2.2 min (12 k-points) and 4.5 min (24 k-points) on 16 vCPUs (AMD EPYC).", "Our DFT code, HSE06 single point (28 atoms, 8 k-points): 58 s on 16 vCPUs (AMD EPYC).", "Our DFT code, HSE06 DFPT permittivity and Born charges with their ground state (28 atoms, 8 k-points): 8.2 min on 16 vCPUs (Intel Xeon).", "Together these used 13 vCPU-hours."]}}